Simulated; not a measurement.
{"formula": "Cr4ZnGaN2", "space_group": "P-6m2", "property": "magnetic moments under pressure", "method": {"name": "r²SCAN, from cells of slightly less and more volume with the shape and atoms relaxed, at 0 K", "program": "dft", "known_error": "In our tests of r²SCAN on three strongly magnetic metals, the net moment's fall with pressure was within 12% of the measured one in two of them, but three times too small in YFe₂, and in 29 crystals whose d ln m/d ln V was 1 or more, another meta-GGA found no magnetic order in half, and typically differed by a factor of two in the rest."}, "notes": ["r²SCAN can give V, Cr or Mn moments that are too large, or that the real metal lacks, and may then make it far too soft. In one test, on ten metals in which a third or more of the atoms were of those elements and had at least 1 μB, three bulk moduli were 24 to 43% below the measured ones, and the rest within 18%.", "The remaining notes are on the crystal's structure and ground state.", "r²SCAN can give a metal moments that are too large, or that the real one lacks, and can choose the wrong order."], "caution": "The crystal's structure or ground state is in some doubt; see the notes after the results.", "values": {"log_moment_slope_with_log_volume": 0.98, "hydrostatic_bulk_modulus_GPa": 140}, "structure": {"cell": {"a": 2.857, "c": 13.176}, "sites": [["Cr", "2g", 0, 0, 0.3418], ["Cr", "2h", "1/3", "2/3", 0.1638], ["Zn", "1a", 0, 0, 0], ["Ga", "1d", "1/3", "2/3", 0.5], ["N", "2i", "2/3", "1/3", 0.2548]], "relaxed_in": "r²SCAN", "starting_structure": "a calculated one from the Open Quantum Materials Database"}, "ground_state": {"method": "r²SCAN", "program": "dft", "energy_above_hull_meV_per_atom": 65, "magnetic_order": "antiferromagnetic"}, "notes_on_the_results": {"notes": ["With 2% less and more volume (steps of 0.02 in ln V), and the shape and atoms relaxed, in the same magnetic order, the pressure changes by +2.93 and −2.67 GPa, which is a bulk modulus of 140 GPa. Each 1% of volume changes a by 0.36% and c by 0.28%.", "The integral of the spin density's size, which is 1.44 μB per atom, changes by −2.00% when squeezed and by +1.93% when stretched, so d ln m/d ln V is 0.98.", "The remaining notes are on the crystal's structure and ground state.", "In its magnetic order, a distortion strains the crystal by up to 2.1% and shifts atoms by up to 0.09 Å, which is averaged out in the structure that is given."]}, "run_times": {"this_property": ["r²SCAN relaxation in a fixed cell, 6 runs (16 atoms, 480 k-points, spin-polarised): from 20 s (1 step) to 74 s (4 steps) on 16 vCPUs, summing to 4.9 min."]}}